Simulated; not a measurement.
{"formula": "ZrRh", "space_group": "Pnma", "property": "dilute substitutional solute", "of": {"solute": "V"}, "method": {"name": "r²SCAN supercell, relaxed in a fixed cell and corrected for its strain", "program": "dft", "known_error": "In pure non-magnetic metals, plain r²SCAN missed 22 measured heats of solution by 0.13 eV on average and up to 0.5, 32 changes of volume by 0.6 Å³ and up to 3.8, with transition metals' the worst, and 18 bindings with a vacancy by 0.07 eV and up to 0.2, and all three heats at saturation were 0.3 to 0.7 eV too high; no compound was checked."}, "notes": ["One atom of V took the place of one of Zr or Rh in a supercell of 64 atoms that repeats every 10.9 Å, and the atoms were relaxed in the fixed cell. Each of two unlike sites was calculated."], "values": {"replaces": "Zr", "heat_of_solution_from_its_element_eV": 0.72, "chemical_potential_of_the_replaced_atom_for_that_heat_from_its_element_eV": -0.84, "heat_of_solution_at_saturation_eV": 0.91, "change_of_volume_Å3_per_solute_atom": -6.9, "solute_moment_μB": 1.6}, "structure": {"cell": {"a": 6.147, "b": 4.475, "c": 5.261}, "sites": [["Zr", "4c", 0.1764, 0.25, 0.1409], ["Rh", "4c", 0.0467, 0.25, 0.67]], "relaxed_in": "r²SCAN", "starting_structure": "a calculated one from the Materials Project"}, "ground_state": {"method": "r²SCAN", "program": "dft", "energy_above_hull_meV_per_atom": 0, "magnetic_order": "none"}, "notes_on_the_results": {"notes": ["Its heat of solution on Zr is 0.72 eV, counted from bcc V (space group Im-3m). That is for the growth of the host that favours the solute most, with a chemical potential, counted from the element at 0 K, of −0.84 eV for Zr, in equilibrium with solid Zr₃Rh₄ from Alexandria. The heat would be 0.87 eV on Rh, in the growth that favours each. So those differences needn't be site preferences. The V prefers the site of Zr to that of Rh by 0.97 eV where the host is grown poorest in Zr, and the site of Rh to that of Zr by 0.67 eV where it is poorest in Rh. At saturation the heat on Zr is 0.91 eV, with chemical potentials, counted from the elements at 0 K, of −0.19 eV for V and −0.84 eV for Zr, in equilibrium with solid Zr₃Rh₄ from Alexandria and solid V₃Rh from the Materials Project. That heat depends on how stable solid Zr₃Rh₄ really is, for which only a predicted structure was used. The higher the heat at saturation, the less dissolves.", "With the V on Zr, relaxing moves the nearest atoms: 7 Rh by 0.06 Å inwards on average. The V stays on the site, and as nearest neighbours has 7 Rh at 2.48 to 2.86 Å. By the cell's stress and the host's bulk modulus, each atom of V would shrink the crystal by 6.9 Å³, or 38% of a mean atom's volume. For the fixed cell's strain, 0.01 eV has been taken off its energy there. The V has a moment of 1.63 μB. A real solute's may fluctuate or be screened, which this calculation can't show, and its size and heat depend on it. The cell has a net moment of 1.78 μB, along the solute's.", "On Rh the V would change the volume by +2.8 Å³, has a moment of 2.28 μB, and has 7 Zr at 2.69 to 2.90 Å and 4 Rh at 2.87 to 3.16 Å.", "No site between the atoms was calculated. Each cell was relaxed again after the V had been pushed 0.3 Å off its place, so that no symmetry could hold it. That gained no more than 0.02 eV. A lower form may still have been missed. Zero-point motion and the entropy of vibrations are left out."]}, "run_times": {"this_property": ["Choice of a supercell: 2 s on 16 vCPUs (AMD EPYC).", "r²SCAN single point, 7 runs: from 13 s (8 atoms, 1,512 k-points) to 12 min (64 atoms, 189 k-points, spin-polarised) on 16 vCPUs (AMD EPYC), summing to 27 min.", "r²SCAN relaxation in a fixed cell, 8 runs (64 atoms, 16 k-points): from 53 s (4 steps) to 4.6 min (spin-polarised, 6 steps) on 16 vCPUs, summing to 19 min.", "Together these used 12 vCPU-hours.", "Its runs, timed or not, include those on the perfect crystal, but not any shared ones behind its elements' energies and its competing phases."]}}